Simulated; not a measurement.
{"formula": "KMgFe(PO4)2", "space_group": "P2_1/c", "property": "band gap", "method": {"name": "HSE06, without phonons or spin–orbit coupling", "program": "dft", "known_error": "In our tests on 44 magnetic insulators of 3d metals, HSE06 missed the measured gap, mostly an edge of absorption, by 0.7 eV on average, and was usually too wide."}, "notes": ["HSE06's band edges were sought on its k-mesh, at points where the ground state's bands lie at or near their edges, and where its own levels pointed to a narrower gap. So a place that symmetry doesn't fix is usually taken from those bands, and is only rough.", "Excitations within a partly filled d shell can absorb light far below this gap.", "Coordinates of k are in the reciprocal axes of the conventional cell.", "The remaining notes are on the crystal's structure and ground state.", "r²SCAN+U can choose the wrong magnetic order, or give one to a crystal that really has none."], "structure": {"cell": {"a": 5.177, "b": 14.526, "c": 9.21, "beta": 104.98}, "sites": [["K", "4e", 0.1717, 0.1784, 0.321], ["Mg", "4e", 0.2414, 0.0487, 0.9667], ["Fe", "4e", 0.2277, 0.6283, 0.8837], ["P", "4e", 0.2566, 0.6728, 0.5371], ["P", "4e", 0.3086, 0.007, 0.6808], ["O", "4e", 0.0597, 0.0491, 0.7243], ["O", "4e", 0.0879, 0.5869, 0.4716], ["O", "4e", 0.1143, 0.7438, 0.9452], ["O", "4e", 0.2272, 0.581, 0.0898], ["O", "4e", 0.2376, 0.6896, 0.6987], ["O", "4e", 0.4166, 0.0781, 0.5875], ["O", "4e", 0.454, 0.166, 0.9701], ["O", "4e", 0.499, 0.0118, 0.1661]], "relaxed_in": "r²SCAN+U (U = 2.5 eV on Fe)", "starting_structure": "a calculated one from the Materials Project"}, "values": {"band_gap_eV": 4.04, "gap_type": "direct", "valence_top_at": "near k = (0.24, 0, −0.38)", "conduction_bottom_at": "near k = (0.24, 0, −0.38)", "least_direct_gap_eV": 4.04, "sizes_of_the_largest_moments_within_atomic_spheres_μB": {"Fe": 3.98}}, "ground_state": {"method": "r²SCAN+U", "program": "dft", "energy_above_hull_meV_per_atom": 0, "band_gap_eV": 2.88, "magnetic_order": "antiferromagnetic"}, "notes_on_the_results": {"notes": ["The valence bands are as high at a point near k = (0.53, 0, −0.22), to within 0.01 eV.", "The conduction bands are as low at a point near k = (0.25, 0, 0), to within 0.01 eV."]}, "run_times": {"this_property": ["HSE06 single point with band energies (52 atoms, 12 k-points, bands at 11 k-points, spin-polarised): 2.3 min on 32 vCPUs (AMD EPYC)."]}}